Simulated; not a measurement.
{"formula": "Ba6Pt2Br3Cl", "space_group": "C2/m", "property": "relaxed structure and formation energy", "method": {"name": "r²SCAN+rVV10", "program": "our DFT code"}, "notes": ["A learned potential took the relaxation's first steps, and DFT finished it. No distortion of lower symmetry was looked for, except any that an order of spins or orbitals brings, so the crystal may be unstable against one.", "The values with spin–orbit coupling rest on a further run, with no atom moved. All the others leave it out. In our tests on six compounds, our DFT code and VASP differed by 0.01 eV per atom on average in the coupling's effect on the formation energy.", "The hull is built from a list of measured and predicted phases of these elements, in the same method. Most of those were relaxed by a learned potential and then loosely by DFT, which in a few left the potential's cell as it was.", "In our tests the cohesive energies of 22 transition metals missed by 0.4 eV per atom on average, and a compound carries its elements' errors in proportion.", "The states at the Fermi level are averaged over about 0.1 eV.", "A label such as Ba1 counts that element's sites, in the structure's order.", "The formation energy is relative to bcc Ba, fcc Pt, solid Br₂ and Cl₂ molecules.", "Our list of phases has no other structure of this formula, so none was compared."], "structure": {"cell": {"a": 20.611, "b": 4.492, "c": 9.675, "beta": 107.36}, "sites": [["Ba", "4i", 0.1701, 0, 0.6144], ["Ba", "4i", 0.176, 0, 0.0634], ["Ba", "4i", 0.4852, 0, 0.2479], ["Pt", "4i", 0.3339, 0, 0.1704], ["Br", "2a", 0, 0, 0], ["Br", "4i", 0.3438, 0, 0.6645], ["Cl", "2c", 0, 0, 0.5]], "relaxed_in": "r²SCAN+rVV10", "before_relaxation": {"source": "a calculated one from the Alexandria database", "space_group": "C2/m", "cell": {"a": 21.112, "b": 4.576, "c": 9.957, "beta": 106.95}, "sites": [["Ba", "4i", 0.172, 0, 0.6207], ["Ba", "4i", 0.176, 0, 0.0591], ["Ba", "4i", 0.4838, 0, 0.2466], ["Pt", "4i", 0.3333, 0, 0.1691], ["Br", "2a", 0, 0, 0], ["Br", "4i", 0.345, 0, 0.6588], ["Cl", "2c", 0, 0, 0.5]]}}, "values": {"formation_energy_eV_per_atom": -1.65, "energy_above_hull_meV_per_atom": 33, "cohesive_energy_eV_per_atom": 4.26, "band_gap_eV": 0.0, "states_at_fermi_level_per_eV_per_atom": 0.43, "unenhanced_sommerfeld_coefficient_mJ_per_K2_per_mol_of_atoms": 1.02, "density_g_per_cm3": 5.79, "volume_Å3_per_atom": 35.62, "magnetic_order": "none", "formation_energy_with_spin_orbit_eV_per_atom": -1.631, "band_gap_with_spin_orbit_eV": 0.0, "states_at_fermi_level_with_spin_orbit_per_eV_per_atom": 0.42, "dimensions_of_bonding": 3, "is_polar": false, "nearest_neighbours_Å": {"Ba–Pt": 2.98, "Ba–Cl": 3.26, "Ba–Br": 3.37}, "neighbours": {"Ba1": "2 Pt at 3.08 Å, 1 Cl at 3.35 Å and 3 Br (2 at 3.46 and 1 at 3.47 Å)", "Ba2": "3 Pt (1 at 3.11 and 2 at 3.15 Å) and 3 Br (1 at 3.49 and 2 at 3.58 Å)", "Ba3": "1 Pt at 2.98 Å, 2 Cl at 3.26 Å and 3 Br at 3.37 Å", "Pt": "6 Ba at 2.98 to 3.15 Å [octahedron, angles 86 to 94°]", "Br1": "6 Ba (4 at 3.37 and 2 at 3.49 Å) [BrBa₆ octahedron, angles 79 to 101°]", "Br2": "6 Ba at 3.37 to 3.58 Å [BrBa₆ octahedron, angles 76 to 100°]", "Cl": "6 Ba (4 at 3.26 and 2 at 3.35 Å) [ClBa₆ octahedron, angles 84 to 96°]"}, "lowest_mixture_of_other_formulas": [{"formula": "Ba2PtBr", "space_group": "R-3m", "share_of_atoms": 0.444, "formation_energy_eV_per_atom": -1.45, "structure_is_from": "Alexandria"}, {"formula": "BaBrCl", "space_group": "Pnma", "share_of_atoms": 0.25, "formation_energy_eV_per_atom": -2.83, "structure_is_from": "the Materials Project"}, {"formula": "Ba3Pt", "space_group": "R-3", "share_of_atoms": 0.222, "formation_energy_eV_per_atom": -0.534, "structure_is_from": "our own calculations"}, {"formula": "BaBr2", "space_group": "Pnma", "share_of_atoms": 0.083, "formation_energy_eV_per_atom": -2.556, "structure_is_from": "the Materials Project"}], "energy_above_that_mixture_meV_per_atom": 33}, "notes_on_the_results": {"notes": ["Through its 3 Br and 1 Cl, Ba1 shares edges with 5 Ba, and corners with 10 Ba (Ba–Br/Cl–Ba 76 to 180°). Through its 3 Br, Ba2 shares edges with 3 Ba, and corners with 9 Ba (Ba–Br–Ba 76 to 180°). Through its 3 Br and 2 Cl, Ba3 shares edges with 8 Ba, and corners with 9 Ba (Ba–Br/Cl–Ba 79 to 180°). That count leaves out Pt.", "No lower state came from starting with parallel or opposed spins."], "on_the_method": {"known_error": "On compounds with a large volume per atom in our tests, it missed measured formation enthalpies by 0.06 eV per atom and volumes by 1.7% on average. Its competing phases and elements may have used any of our builds. Put on one zero, their energies agreed within 0.13 meV per atom in nine of ten, but about one magnetic run in fifty ended in another state."}}, "run_times": {"relaxation_and_ground_state": ["The learned potential PET-MAD, first guess at the structure, which DFT may not use (12 atoms): 18 s on 4 vCPUs (AMD EPYC).", "Our DFT code, r²SCAN+rVV10 single point (12 atoms, 24 k-points, spin-polarised): 13 s on 4 vCPUs (AMD EPYC).", "Our DFT code, r²SCAN+rVV10 single point, 17 runs (light settings): from 5 s (12 atoms, 96 k-points) to 61 s (12 atoms, 96 k-points, spin-polarised) on 16 vCPUs, summing to 5.7 min.", "Our DFT code, r²SCAN+rVV10 relaxation, 2 runs (12 atoms): 12 s (96 k-points, 6 steps) and 23 s (225 k-points, 2 steps) on 16 vCPUs.", "Our DFT code, r²SCAN+rVV10 single point with band energies (12 atoms, 108 k-points, bands at 178 k-points): 21 s on 16 vCPUs (Intel Xeon).", "Our DFT code, r²SCAN+rVV10 single point with density of states (12 atoms, 60 k-points, 480-point k-mesh for the density of states): 20 s on 16 vCPUs (Intel Xeon).", "Our DFT code, r²SCAN+rVV10+SOC single point with density of states (12 atoms, 60 k-points, 480-point k-mesh for the density of states): 32 s on 16 vCPUs (AMD EPYC).", "Together these used 2.0 vCPU-hours."]}}